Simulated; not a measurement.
{"formula": "SbOF", "space_group": "Pnma", "property": "spin–orbit splittings at the band edges", "method": {"name": "r²SCAN with spin–orbit coupling", "program": "dft", "known_error": "In our tests on 11 semiconductors with no atom heavier than tellurium, r²SCAN's split-off energies were typically 5% under the measured ones (in Carrier and Wei, arXiv:cond-mat/0403409), while its gaps are usually too narrow, and its spin splittings have had only one test against measurement (Sakano et al., arXiv:1205.3005)."}, "notes": ["The bands, and so the gap, were made self-consistent with spin–orbit coupling, with no atom moved.", "The crystal has an inversion, which with time reversal keeps every level twofold, so no band's spins are split.", "The remaining notes are on the crystal's structure and ground state.", "A crystal with this formula and space group has been made, but this one began from another, predicted structure, and needn't have the same arrangement of atoms.", "The gap in r²SCAN+rVV10 is typically 20 to 30% too narrow, by our tests."], "structure": {"cell": {"a": 12.062, "b": 3.518, "c": 4.068}, "sites": [["Sb", "4c", 0.1474, 0.25, 0.2116], ["O", "4c", 0.251, 0.25, 0.595], ["F", "4c", 0.4125, 0.25, 1.0154]], "relaxed_in": "r²SCAN+rVV10", "starting_structure": "a calculated one from the Materials Project"}, "values": {"r²SCAN_gap_without_the_coupling_eV": 3.36, "r²SCAN_gap_with_the_coupling_eV": 3.3, "valence_top_at": "Γ", "conduction_bottom_at": "Γ", "valence_spin_splitting_meV": 0, "valence_spin_splitting_coefficient_α_eV_Å": 0, "conduction_spin_splitting_meV": 0, "conduction_spin_splitting_coefficient_α_eV_Å": 0}, "ground_state": {"method": "r²SCAN+rVV10", "program": "dft", "energy_above_hull_meV_per_atom": 57, "magnetic_order": "none"}, "notes_on_the_results": {"notes": ["Without the coupling, neither edge is a threefold level that lies clear of the other bands, so no split-off energy is given.", "The remaining notes are on the crystal's structure and ground state.", "The crystal lies 57 meV per atom above another structure of this formula, a measured one (COD 1528321) in space group Pnma too, whose strongest bonds, judged by their lengths, form chains."]}, "run_times": {"this_property": ["r²SCAN single point, 2 runs (12 atoms): 6 s (48 k-points) and 11 s (224 k-points) on 4 vCPUs (AMD EPYC).", "r²SCAN single point with band energies, 2 runs (12 atoms, 48 k-points): 7 s (bands at 4 k-points) and 15 s (bands at 96 k-points) on 4 vCPUs (AMD EPYC).", "r²SCAN+SOC single point with band energies (12 atoms, 48 k-points, with a search for the band edges over many further k-points): 9 s on 16 vCPUs (AMD EPYC).", "Together these used 5.0 vCPU-minutes."]}}